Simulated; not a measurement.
{"formula": "Y3Pt12Ga", "space_group": "P4/mmm", "property": "relaxed structure and formation energy", "method": {"name": "r²SCAN", "program": "our DFT code", "known_error": "On alloys and other crystals with few anions or none in our tests, it missed measured formation enthalpies by 0.05 eV per atom and volumes by 1.5% on average. Its competing phases and elements may have used any of our builds. Put on one zero, their energies agreed within 0.13 meV per atom in nine of ten, but about one magnetic run in fifty ended in another state."}, "notes": ["A learned potential took the relaxation's first steps, and DFT finished it. No distortion of lower symmetry was looked for, except any that an order of spins or orbitals brings, so the crystal may be unstable against one.", "The values with spin–orbit coupling rest on a further run, with no atom moved. All the others leave it out. In our tests on six compounds, our DFT code and VASP differed by 0.01 eV per atom on average in the coupling's effect on the formation energy.", "The hull is built from a list of measured and predicted phases of these elements, in the same method. Most of those were relaxed by a learned potential and then loosely by DFT, which in a few left the potential's cell as it was.", "In our tests the cohesive energies of 22 transition metals missed by 0.4 eV per atom on average, and a compound carries its elements' errors in proportion.", "The states at the Fermi level are averaged over about 0.1 eV.", "A label such as Y1 counts that element's sites, in the structure's order.", "The formation energy is relative to hcp Y (ferromagnetic in r²SCAN, unlike the real metal; the moments lower that metal by about 40 meV per Y atom), fcc Pt and α-Ga.", "Our list of phases has no other structure of this formula, so none was compared."], "values": {"formation_energy_eV_per_atom": -0.902, "energy_above_hull_meV_per_atom": 10, "cohesive_energy_eV_per_atom": 6.11, "band_gap_eV": 0.0, "states_at_fermi_level_per_eV_per_atom": 0.67, "unenhanced_sommerfeld_coefficient_mJ_per_K2_per_mol_of_atoms": 1.59, "density_g_per_cm3": 16.7, "volume_Å3_per_atom": 16.64, "magnetic_order": "none", "formation_energy_with_spin_orbit_eV_per_atom": -0.859, "band_gap_with_spin_orbit_eV": 0.0, "states_at_fermi_level_with_spin_orbit_per_eV_per_atom": 0.69, "dimensions_of_bonding": 3, "is_polar": false, "nearest_neighbours_Å": {"Pt–Ga": 2.73, "Pt–Pt": 2.73, "Y–Pt": 2.88}, "neighbours": {"Y1 and Y2": "12 Pt at 2.88 to 2.92 Å [cuboctahedron]", "Pt1, Pt3 and Pt4": "4 Y at 2.88 to 2.90 Å and 8 Pt at 2.88 to 2.91 Å [cuboctahedron]", "Pt2": "8 Pt at 2.73 Å and 4 Ga at 2.88 Å [cuboctahedron]", "Pt5": "8 Pt (2 at 2.73, 4 at 2.88 and 2 at 2.90 Å), 2 Ga at 2.73 Å and 2 Y at 2.92 Å [cuboctahedron]", "Ga": "12 Pt (8 at 2.73 and 4 at 2.88 Å) [cuboctahedron]"}, "shortest_distances_of_other_pairs_Å": {"Y–Ga": 3.92}, "lowest_mixture_of_other_formulas": [{"formula": "YPt3", "space_group": "Pm-3m", "share_of_atoms": 0.75, "formation_energy_eV_per_atom": -1.057, "structure_is_from": "the Materials Project"}, {"formula": "Pt3Ga", "space_group": "P4/mbm", "share_of_atoms": 0.25, "formation_energy_eV_per_atom": -0.48, "structure_is_from": "the Materials Project"}], "energy_above_that_mixture_meV_per_atom": 10}, "structure": {"cell": {"a": 4.068, "c": 16.087}, "sites": [["Y", "1a", 0, 0, 0], ["Y", "2g", 0, 0, 0.2561], ["Pt", "1c", 0.5, 0.5, 0], ["Pt", "1d", 0.5, 0.5, 0.5], ["Pt", "2h", 0.5, 0.5, 0.2579], ["Pt", "4i", 0, 0.5, 0.1286], ["Pt", "4i", 0, 0.5, 0.3865], ["Ga", "1b", 0, 0, 0.5]], "relaxed_in": "r²SCAN", "before_relaxation": {"source": "a calculated one from the Alexandria database", "space_group": "P4/mmm", "cell": {"a": 4.105, "c": 16.186}, "sites": [["Y", "1a", 0, 0, 0], ["Y", "2g", 0, 0, 0.2554], ["Pt", "1c", 0.5, 0.5, 0], ["Pt", "1d", 0.5, 0.5, 0.5], ["Pt", "2h", 0.5, 0.5, 0.2575], ["Pt", "4i", 0, 0.5, 0.1281], ["Pt", "4i", 0, 0.5, 0.3859], ["Ga", "1b", 0, 0, 0.5]]}}, "notes_on_the_results": {"notes": ["The relaxed crystal is itself among the listed phases, one from Alexandria.", "No lower state came from starting with parallel or opposed spins."]}, "run_times": {"relaxation_and_ground_state": ["The learned potential PET-MAD, first guess at the structure, which DFT may not use (16 atoms): 20 s on 4 vCPUs (AMD EPYC).", "Our DFT code, r²SCAN single point, 8 runs (16 atoms): from 15 s (32 k-points, spin-polarised) to 64 s (144 k-points, spin-polarised, light settings) on 4 vCPUs (Intel Xeon), summing to 5.9 min.", "Our DFT code, r²SCAN single point, 3 runs: from 15 s (32 atoms, 72 k-points, spin-polarised, light settings) to 28 s (16 atoms, 768 k-points) on 16 vCPUs, summing to 67 s.", "Our DFT code, r²SCAN relaxation (16 atoms, 243 k-points, 5 steps): 7 s on 16 vCPUs (AMD EPYC).", "Our DFT code, r²SCAN single point with band energies (16 atoms, 196 k-points, bands at 103 k-points): 14 s on 16 vCPUs (Intel Xeon).", "Our DFT code, r²SCAN single point with density of states (16 atoms, 98 k-points, 784-point k-mesh for the density of states): 13 s on 16 vCPUs (AMD EPYC).", "Our DFT code, r²SCAN+SOC single point with density of states (16 atoms, 98 k-points, 784-point k-mesh for the density of states): 36 s on 16 vCPUs (AMD EPYC).", "Together these used 62 vCPU-minutes."]}}